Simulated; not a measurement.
{"material": "LaCu₂ on InP(001)", "family": "metallic compounds on III–V and II–VI semiconductors", "design": {"semiconductor": "InP", "face": "(001)", "contact": "LaCu2"}, "name": "LaCu₂ on InP(001)", "semiconductor": "InP", "semiconductor_face": "(001)", "contact": "LaCu2", "contact_structure": "relaxed from COD 1524225", "contact_space_group": "P6/mmm", "spin": "none, so any magnetic order is left out", "terminating_element": null, "segregated_element": null, "method": "Periodic cells of alternating semiconductor and contact, each with two interfaces and its own orientation of the contact, which takes the strain. The learned potential PET-MAD chose each cell's endings and arrangement. Our DFT code then relaxed all but the semiconductor's middle in r²SCAN (PAW, 480 eV). A barrier joins r²SCAN's Fermi level to the bulk's HSE06 band edges through the electrostatic potential in that middle, with spin–orbit coupling in the valence edge. It and the interface energy are means of the cell's two interfaces. The interface energy is against the bulk semiconductor and the strained contact, whose strain energy is the learned potential's, at the chemical potentials given, which are in the middle of any range that is left free, and against the pure element for any added atoms. That with no reservoir has each cell at the potentials that favour it least, of those that the two crystals allow. A relaxation has settled once its forces are under 0.12 eV/Å and the next step promises under 0.03 eV, or once they are under 0.35 eV/Å and two steps have gained under 0.03 eV.", "check_against_measurements": {"summary": "This method failed its comparison with measurements on such contacts. Against 47 published barriers of cleanly laid contacts on III–V crystals, nearly all pure metals and two on an antimony-covered face, it was 0.30 eV off (root mean square), and 0.19 eV too low on average. The difference between two contacts on one crystal was 0.22 eV off, which is worse than the 0.17 eV of predicting none, though the difference between two semiconductors under one metal did beat that. These compounds, the ordered alloys and interface energies are unchecked. So these values are this method's, and aren't known to be a real contact's.", "properties": {}}, "notes": ["every interface is clean and at 0 K; the search lets the outer 3 to 4 Å of each crystal mix, which for a reactive metal can take up most or all of the contact, as that may be only 11 Å thick", "the search is short and can miss the lowest arrangement, and the barriers have no image lowering or band bending", "the k-mesh is shifted to leave out the zone's centre, so states at a band's very edge aren't sampled; a negative barrier means that the Fermi level lies in the band, and its size is rough", "VASP supplied the band edges' small steps from the k-mesh to the true extrema, and the spin–orbit shift"], "caution": "Some of these results are doubtful; see the notes after them.", "electron_barrier_eV": -0.1, "hole_barrier_eV": 1.43, "hse06_band_gap_eV": 1.34, "interface_energy_J_per_m2": -1.35, "interface_energy_with_no_reservoir_J_per_m2": -0.98, "values_are": "means over the cells", "cells_without_a_result": 0, "barrier_standard_error_eV": 0.33, "barrier_standard_error_is": "from these cells' scatter", "chemical_potentials_against_the_elements_eV": {"In": -0.38, "P": -0.38, "La": -0.3, "Cu": -0.15}, "cells": [{"contact_face": "(10-12)", "contact_strains_percent": [-0.5, -2.9], "area_angstrom2": 69.7, "formula": "Cu25In32La17P37", "electron_barrier_eV": -0.43, "hole_barrier_eV": 1.77, "interface_energy_J_per_m2": -1.35, "k_mesh": [4, 4, 1], "largest_force_eV_per_angstrom": 0.059, "relaxation_settled": true, "thickest_mixed_layer_angstrom": 2.1, "contact_atoms": 42, "contact_atoms_over_3.6_angstrom_from_the_semiconductors": 17, "structure_from_the_learned_potential": {"lattice_angstrom": [[8.349, 0.0, 0.0], [0.0, 8.349, 0.0], [-2.931, -2.141, 37.454]], "species": ["Cu", "Cu", "La", "La", "Cu", "Cu", "Cu", "Cu", "Cu", "La", "La", "P", "P", "P", "P", "La", "La", "In", "In", "In", "In", "P", "P", "P", "P", "In", "In", "In", "In", "P", "P", "P", "P", "In", "In", "In", "In", "P", "P", "P", "P", "In", "In", "In", "In", "P", "P", "P", "P", "In", "In", "In", "In", "P", "P", "P", "P", "In", "In", "In", "In", "P", "P", "P", "P", "In", "In", "In", "In", "P", "P", "P", "P", "In", "In", "In", "In", "La", "La", "P", "P", "P", "P", "Cu", "La", "P", "Cu", "Cu", "Cu", "La", "La", "Cu", "Cu", "Cu", "Cu", "La", "La", "Cu", "Cu", "Cu", "Cu", "La", "La", "Cu", "Cu", "Cu", "Cu", "La", "La", "Cu", "Cu"], "cartesian_positions_angstrom": [[4.973, 6.229, -15.771], [4.983, 2.095, -15.752], [8.06, 1.912, -15.329], [8.054, 6.4, -15.319], [2.695, 6.218, -14.92], [2.701, 2.086, -14.908], [1.287, 4.154, -14.181], [1.642, 8.326, -14.039], [7.054, 4.152, -13.909], [4.534, 8.33, -13.449], [4.186, 4.157, -13.256], [1.831, 2.049, -12.729], [1.833, 6.258, -12.732], [6.492, 2.116, -12.676], [6.492, 6.192, -12.672], [8.296, 8.331, -11.491], [0.061, 4.156, -11.372], [2.802, 2.067, -10.329], [2.799, 6.259, -10.33], [5.575, 2.087, -10.294], [5.573, 6.241, -10.291], [2.031, 8.34, -8.976], [6.314, 8.342, -8.944], [2.049, 4.166, -8.945], [6.31, 4.167, -8.922], [4.172, 4.171, -7.383], [4.161, 8.346, -7.406], [0.011, 4.177, -7.366], [0.007, 8.351, -7.376], [4.174, 6.263, -5.941], [4.174, 2.078, -5.941], [0.003, 6.265, -5.926], [0.003, 2.085, -5.926], [6.262, 2.087, -4.428], [6.262, 6.262, -4.428], [2.087, 2.087, -4.428], [2.087, 6.262, -4.428], [6.262, 4.174, -2.952], [6.262, 0.0, -2.952], [2.087, 4.174, -2.952], [2.087, 0.0, -2.952], [0.0, 8.349, -1.476], [0.0, 4.174, -1.476], [4.174, 8.349, -1.476], [4.174, 4.174, -1.476], [0.0, 2.087, 0.0], [0.0, 6.262, 0.0], [4.174, 2.087, 0.0], [4.174, 6.262, 0.0], [2.087, 6.262, 1.476], [2.087, 2.087, 1.476], [6.262, 6.262, 1.476], [6.262, 2.087, 1.476], [2.087, 0.0, 2.952], [2.087, 4.174, 2.952], [6.262, 0.0, 2.952], [6.262, 4.174, 2.952], [4.174, 4.174, 4.428], [4.174, 8.349, 4.428], [0.0, 4.174, 4.428], [0.0, 0.0, 4.428], [4.168, 6.26, 5.934], [4.179, 2.087, 5.911], [-0.01, 6.257, 5.952], [0.018, 2.088, 5.93], [6.266, 2.087, 7.346], [6.242, 6.262, 7.404], [2.111, 2.096, 7.375], [2.089, 6.262, 7.394], [6.214, 0.067, 8.927], [6.2, 4.101, 8.935], [2.114, 0.054, 8.951], [2.117, 4.126, 8.972], [8.319, 4.901, 10.198], [8.333, 7.657, 10.201], [4.166, 7.675, 10.356], [4.161, 4.864, 10.397], [6.304, 2.105, 11.477], [2.024, 2.089, 11.43], [8.233, 4.054, 12.632], [4.133, 0.502, 12.625], [-0.008, 0.037, 12.675], [3.936, 3.92, 12.894], [0.859, 6.168, 12.869], [5.884, 6.405, 13.279], [3.075, 5.818, 13.648], [6.962, 0.865, 14.328], [4.712, 2.094, 14.205], [6.824, 3.475, 14.344], [1.983, 8.249, 14.887], [1.548, 3.929, 15.132], [5.014, 8.361, 15.588], [4.871, 4.077, 15.616], [3.771, 6.192, 15.959], [3.66, 2.023, 16.395], [6.777, 6.192, 16.96], [6.696, 2.054, 17.024], [1.48, 1.977, 17.447], [1.557, 6.178, 17.258], [0.391, 4.123, 18.043], [0.389, 8.234, 17.958], [3.464, 8.227, 18.54], [3.45, 4.135, 18.577], [6.556, 4.11, 19.281], [6.559, 8.284, 19.23], [5.351, 6.2, 19.719], [5.38, 2.014, 19.885], [0.21, 2.004, 20.37], [0.206, 6.203, 20.338], [3.128, 6.195, 20.962], [3.254, 2.015, 21.156]]}, "structure_relaxed_in_r2scan": {"lattice_angstrom": [[8.349, 0.0, 0.0], [0.0, 8.349, 0.0], [-2.981, -2.141, 37.52]], "species": ["Cu", "Cu", "La", "La", "Cu", "Cu", "Cu", "Cu", "Cu", "La", "La", "P", "P", "P", "P", "La", "La", "In", "In", "In", "In", "P", "P", "P", "P", "In", "In", "In", "In", "P", "P", "P", "P", "In", "In", "In", "In", "P", "P", "P", "P", "In", "In", "In", "In", "P", "P", "P", "P", "In", "In", "In", "In", "P", "P", "P", "P", "In", "In", "In", "In", "P", "P", "P", "P", "In", "In", "In", "In", "P", "P", "P", "P", "In", "In", "In", "In", "La", "La", "P", "P", "P", "P", "Cu", "La", "P", "Cu", "Cu", "Cu", "La", "La", "Cu", "Cu", "Cu", "Cu", "La", "La", "Cu", "Cu", "Cu", "Cu", "La", "La", "Cu", "Cu", "Cu", "Cu", "La", "La", "Cu", "Cu"], "cartesian_positions_angstrom": [[4.994, 6.23, -15.811], [5.005, 2.105, -15.777], [8.067, 1.939, -15.333], [8.062, 6.388, -15.322], [2.72, 6.232, -14.923], [2.724, 2.091, -14.903], [1.313, 4.16, -14.196], [1.602, 8.338, -14.023], [7.0, 4.155, -13.926], [4.488, 8.327, -13.412], [4.166, 4.162, -13.2], [1.853, 2.064, -12.731], [1.857, 6.262, -12.74], [6.471, 2.141, -12.661], [6.474, 6.173, -12.657], [8.299, 8.336, -11.564], [0.046, 4.162, -11.418], [2.781, 2.065, -10.325], [2.778, 6.268, -10.33], [5.564, 2.095, -10.285], [5.562, 6.24, -10.283], [2.033, 8.341, -8.94], [6.318, 8.343, -8.937], [2.044, 4.168, -8.923], [6.312, 4.168, -8.894], [4.167, 4.17, -7.407], [4.171, 8.344, -7.434], [0.014, 4.173, -7.35], [0.002, 8.348, -7.369], [4.174, 6.264, -5.924], [4.174, 2.078, -5.924], [0.002, 6.266, -5.884], [0.002, 2.082, -5.884], [6.262, 2.087, -4.428], [6.262, 6.262, -4.428], [2.087, 2.087, -4.428], [2.087, 6.262, -4.428], [6.262, 4.174, -2.952], [6.262, 0.0, -2.952], [2.087, 4.174, -2.952], [2.087, 0.0, -2.952], [0.0, 8.349, -1.476], [0.0, 4.174, -1.476], [4.174, 8.349, -1.476], [4.174, 4.174, -1.476], [0.0, 2.087, 0.0], [0.0, 6.262, 0.0], [4.174, 2.087, 0.0], [4.174, 6.262, 0.0], [2.087, 6.262, 1.476], [2.087, 2.087, 1.476], [6.262, 6.262, 1.476], [6.262, 2.087, 1.476], [2.087, 0.0, 2.952], [2.087, 4.174, 2.952], [6.262, 0.0, 2.952], [6.262, 4.174, 2.952], [4.174, 4.174, 4.428], [4.174, 8.349, 4.428], [0.0, 4.174, 4.428], [0.0, 0.0, 4.428], [4.163, 6.261, 5.911], [4.177, 2.089, 5.879], [-0.013, 6.26, 5.927], [0.003, 2.089, 5.896], [6.255, 2.092, 7.363], [6.238, 6.262, 7.419], [2.101, 2.094, 7.363], [2.081, 6.259, 7.411], [6.206, 0.054, 8.897], [6.225, 4.126, 8.913], [2.105, 0.05, 8.91], [2.112, 4.128, 8.928], [8.338, 4.893, 10.211], [8.324, 7.67, 10.192], [4.147, 7.676, 10.342], [4.165, 4.864, 10.359], [6.325, 2.117, 11.554], [2.024, 2.083, 11.472], [8.239, 4.09, 12.654], [4.134, 0.477, 12.606], [-0.012, 0.054, 12.657], [3.947, 3.934, 12.822], [0.905, 6.191, 12.832], [5.944, 6.361, 13.289], [3.107, 5.832, 13.586], [6.982, 0.822, 14.361], [4.716, 2.104, 14.15], [6.862, 3.432, 14.381], [1.982, 8.241, 14.921], [1.62, 3.945, 15.133], [5.029, 8.351, 15.591], [4.908, 4.047, 15.65], [3.779, 6.169, 15.928], [3.668, 2.005, 16.354], [6.76, 6.187, 16.97], [6.685, 2.057, 17.025], [1.479, 1.964, 17.432], [1.581, 6.176, 17.296], [0.398, 4.117, 18.085], [0.398, 8.229, 17.994], [3.485, 8.242, 18.561], [3.456, 4.132, 18.607], [6.558, 4.112, 19.323], [6.55, 8.293, 19.251], [5.362, 6.202, 19.782], [5.346, 2.023, 19.913], [0.16, 2.013, 20.422], [0.163, 6.221, 20.395], [3.103, 6.203, 20.969], [3.198, 2.021, 21.171]]}}, {"contact_face": "(10-11)", "contact_strains_percent": [5.0, -4.1], "area_angstrom2": 69.7, "formula": "Cu26In32La16P38", "electron_barrier_eV": 0.24, "hole_barrier_eV": 1.1, "interface_energy_J_per_m2": -1.35, "rough_electron_barriers_at_the_semiconductors_upper_and_lower_faces_from_the_field_in_its_middle_eV": [0.32, 0.16], "k_mesh": [4, 2, 1], "largest_force_eV_per_angstrom": 0.067, "relaxation_settled": true, "thickest_mixed_layer_angstrom": 4.1, "contact_atoms": 42, "contact_atoms_over_3.6_angstrom_from_the_semiconductors": 12, "structure_from_the_learned_potential": {"lattice_angstrom": [[4.174, 4.174, 0.0], [-8.349, 8.349, 0.0], [-3.91, 4.675, 37.508]], "species": ["Cu", "Cu", "La", "Cu", "Cu", "La", "Cu", "Cu", "Cu", "La", "Cu", "P", "P", "P", "La", "La", "La", "Cu", "P", "P", "La", "In", "In", "In", "In", "P", "P", "P", "P", "In", "In", "In", "In", "P", "P", "P", "P", "In", "In", "In", "In", "P", "P", "P", "P", "In", "In", "In", "In", "P", "P", "P", "P", "In", "In", "In", "In", "P", "P", "P", "P", "In", "In", "In", "In", "P", "P", "P", "P", "In", "In", "In", "In", "P", "P", "P", "P", "In", "In", "In", "Cu", "La", "P", "P", "La", "In", "Cu", "Cu", "La", "P", "P", "Cu", "La", "Cu", "P", "Cu", "Cu", "La", "La", "Cu", "Cu", "Cu", "Cu", "Cu", "Cu", "Cu", "La", "La", "La", "Cu", "Cu", "Cu"], "cartesian_positions_angstrom": [[2.163, 8.673, -17.636], [-2.043, 6.938, -16.803], [1.083, 3.026, -16.804], [2.266, 6.069, -16.614], [-5.942, 8.75, -16.418], [-2.906, 9.902, -16.526], [3.935, 4.317, -15.91], [-0.138, 5.715, -15.997], [-4.34, 6.925, -16.019], [-2.952, 4.376, -14.977], [-5.213, 10.528, -14.767], [-0.639, 2.186, -14.558], [-5.344, 6.08, -14.028], [-0.989, 6.571, -14.004], [-7.237, 8.372, -13.3], [1.312, 4.552, -13.453], [-3.387, 8.128, -13.145], [-1.407, 3.036, -12.626], [-5.218, 10.519, -12.485], [-1.424, 5.319, -12.224], [-0.015, 8.022, -11.419], [-6.013, 6.429, -10.542], [1.466, 2.144, -10.361], [-1.541, 1.92, -10.381], [-2.898, 6.428, -10.063], [-1.943, 8.476, -8.879], [-2.169, 4.13, -8.943], [2.104, 4.132, -8.856], [-6.267, 8.42, -8.911], [4.203, 4.142, -7.377], [-0.028, 4.192, -7.442], [0.068, 8.31, -7.284], [-4.168, 8.408, -7.43], [-0.008, 2.097, -5.94], [-0.01, 6.216, -5.889], [-4.164, 6.297, -5.934], [-4.165, 10.429, -5.894], [-2.087, 10.436, -4.428], [-6.262, 10.436, -4.428], [2.087, 6.262, -4.428], [-2.087, 6.262, -4.428], [-6.262, 8.349, -2.952], [2.087, 4.174, -2.952], [-2.087, 4.174, -2.952], [-2.087, 8.349, -2.952], [0.0, 8.349, -1.476], [-4.174, 8.349, -1.476], [4.174, 4.174, -1.476], [0.0, 4.174, -1.476], [-4.174, 6.262, 0.0], [-4.174, 10.436, 0.0], [0.0, 2.087, 0.0], [0.0, 6.262, 0.0], [2.087, 6.262, 1.476], [-2.087, 6.262, 1.476], [-2.087, 10.436, 1.476], [2.087, 2.087, 1.476], [-2.087, 4.174, 2.952], [-2.087, 8.349, 2.952], [-6.262, 8.349, 2.952], [2.087, 4.174, 2.952], [4.174, 4.174, 4.428], [0.0, 4.174, 4.428], [0.0, 8.349, 4.428], [-4.174, 8.349, 4.428], [-0.003, 2.078, 5.914], [-0.012, 6.253, 5.912], [-4.168, 6.276, 5.898], [-4.151, 10.437, 5.925], [-2.037, 10.407, 7.413], [2.076, 1.997, 7.384], [2.08, 6.217, 7.374], [-2.097, 6.35, 7.384], [-2.311, 4.197, 8.776], [2.18, 4.122, 8.873], [-2.189, 8.36, 8.961], [-5.991, 8.372, 9.026], [-3.956, 11.2, 9.855], [-0.124, 4.19, 9.906], [-4.316, 4.408, 10.454], [-6.906, 9.053, 11.054], [-3.936, 8.267, 11.369], [-0.023, 2.188, 11.689], [0.314, 6.097, 11.678], [2.261, 4.025, 12.134], [-6.735, 6.954, 12.72], [-0.897, 7.464, 12.871], [-4.485, 5.637, 12.77], [-1.833, 4.075, 12.886], [-4.861, 10.302, 13.811], [-2.82, 6.833, 13.778], [-1.975, 9.04, 14.397], [0.583, 1.212, 14.478], [-3.296, 10.88, 15.498], [0.396, 3.951, 15.099], [-3.626, 5.102, 15.211], [2.023, 5.367, 15.626], [-0.656, 6.616, 15.864], [-4.66, 7.946, 15.642], [-1.733, 3.55, 15.982], [-5.723, 11.246, 15.883], [-1.571, 9.604, 16.745], [-0.592, 0.567, 17.33], [1.785, 6.256, 17.944], [-6.523, 9.209, 17.478], [-2.531, 7.677, 17.895], [-3.451, 4.775, 18.51], [0.605, 3.419, 18.212], [-3.712, 10.685, 18.541], [-0.673, 6.184, 18.885], [-0.127, 0.857, 19.751], [-4.994, 7.336, 18.564]]}, "structure_relaxed_in_r2scan": {"lattice_angstrom": [[4.174, 4.174, 0.0], [-8.349, 8.349, 0.0], [-3.922, 4.632, 37.54]], "species": ["Cu", "Cu", "La", "Cu", "Cu", "La", "Cu", "Cu", "Cu", "La", "Cu", "P", "P", "P", "La", "La", "La", "Cu", "P", "P", "La", "In", "In", "In", "In", "P", "P", "P", "P", "In", "In", "In", "In", "P", "P", "P", "P", "In", "In", "In", "In", "P", "P", "P", "P", "In", "In", "In", "In", "P", "P", "P", "P", "In", "In", "In", "In", "P", "P", "P", "P", "In", "In", "In", "In", "P", "P", "P", "P", "In", "In", "In", "In", "P", "P", "P", "P", "In", "In", "In", "Cu", "La", "P", "P", "La", "In", "Cu", "Cu", "La", "P", "P", "Cu", "La", "Cu", "P", "Cu", "Cu", "La", "La", "Cu", "Cu", "Cu", "Cu", "Cu", "Cu", "Cu", "La", "La", "La", "Cu", "Cu", "Cu"], "cartesian_positions_angstrom": [[2.164, 8.661, -17.627], [-2.063, 6.972, -16.827], [1.044, 3.056, -16.819], [2.248, 6.069, -16.593], [-5.926, 8.774, -16.47], [-2.897, 9.904, -16.574], [3.93, 4.324, -15.912], [-0.171, 5.762, -16.008], [-4.318, 7.021, -15.977], [-2.961, 4.411, -14.945], [-5.227, 10.51, -14.784], [-0.638, 2.198, -14.535], [-5.312, 6.107, -14.058], [-0.994, 6.583, -13.936], [-7.219, 8.372, -13.3], [1.313, 4.568, -13.486], [-3.364, 8.21, -13.149], [-1.394, 3.051, -12.614], [-5.25, 10.565, -12.492], [-1.378, 5.292, -12.172], [-0.007, 7.952, -11.364], [-6.11, 6.388, -10.564], [1.544, 2.113, -10.333], [-1.441, 1.926, -10.379], [-2.943, 6.379, -10.06], [-1.994, 8.43, -8.892], [-2.171, 4.104, -8.919], [2.104, 4.151, -8.87], [-6.255, 8.369, -8.889], [4.2, 4.14, -7.384], [-0.023, 4.2, -7.447], [0.027, 8.284, -7.297], [-4.174, 8.398, -7.416], [-0.008, 2.099, -5.939], [-0.01, 6.207, -5.873], [-4.166, 6.28, -5.929], [-4.164, 10.433, -5.885], [-2.087, 10.436, -4.428], [-6.262, 10.436, -4.428], [2.087, 6.262, -4.428], [-2.087, 6.262, -4.428], [-6.262, 8.349, -2.952], [2.087, 4.174, -2.952], [-2.087, 4.174, -2.952], [-2.087, 8.349, -2.952], [0.0, 8.349, -1.476], [-4.174, 8.349, -1.476], [4.174, 4.174, -1.476], [0.0, 4.174, -1.476], [-4.174, 6.262, 0.0], [-4.174, 10.436, 0.0], [0.0, 2.087, 0.0], [0.0, 6.262, 0.0], [2.087, 6.262, 1.476], [-2.087, 6.262, 1.476], [-2.087, 10.436, 1.476], [2.087, 2.087, 1.476], [-2.087, 4.174, 2.952], [-2.087, 8.349, 2.952], [-6.262, 8.349, 2.952], [2.087, 4.174, 2.952], [4.174, 4.174, 4.428], [0.0, 4.174, 4.428], [0.0, 8.349, 4.428], [-4.174, 8.349, 4.428], [-0.006, 2.08, 5.902], [-0.013, 6.259, 5.898], [-4.162, 6.278, 5.887], [-4.147, 10.441, 5.927], [-2.013, 10.443, 7.423], [2.065, 1.993, 7.392], [2.073, 6.218, 7.374], [-2.093, 6.374, 7.388], [-2.306, 4.213, 8.733], [2.175, 4.124, 8.863], [-2.207, 8.394, 8.954], [-6.006, 8.38, 9.035], [-3.983, 11.145, 9.834], [-0.135, 4.177, 9.902], [-4.291, 4.463, 10.415], [-6.975, 8.979, 11.075], [-3.957, 8.228, 11.378], [0.002, 2.216, 11.688], [0.34, 6.171, 11.578], [2.235, 4.094, 12.164], [-6.748, 6.921, 12.748], [-0.905, 7.408, 12.851], [-4.486, 5.608, 12.769], [-1.825, 4.101, 12.918], [-4.9, 10.28, 13.743], [-2.836, 6.825, 13.79], [-1.912, 9.025, 14.394], [0.592, 1.229, 14.425], [-3.33, 10.844, 15.471], [0.442, 3.959, 15.125], [-3.578, 5.095, 15.281], [2.058, 5.401, 15.561], [-0.618, 6.624, 15.828], [-4.679, 7.933, 15.61], [-1.687, 3.54, 16.003], [-5.727, 11.226, 15.866], [-1.57, 9.581, 16.729], [-0.592, 0.557, 17.284], [1.809, 6.244, 17.937], [-6.526, 9.142, 17.517], [-2.551, 7.671, 17.884], [-3.452, 4.769, 18.556], [0.637, 3.399, 18.216], [-3.724, 10.677, 18.569], [-0.683, 6.175, 18.875], [-0.148, 0.818, 19.712], [-4.996, 7.324, 18.588]]}}], "notes_on_the_results": {"notes": ["in cells 1 and 2 the two interfaces together are rich in the semiconductor's anions, as the search could choose among a face's endings and add atoms; a real contact with fewer to draw on could have another barrier", "at electron barriers under 0.09 eV the Fermi level is inside r²SCAN's own conduction band, whose electrons may hold the barrier up", "in all of its cells the two crystals have mixed, so the interface isn't abrupt: the barrier there is that of the mixed layer found, and not of the contact's own crystal and face, and the interface energy includes the heat of that reaction, as far as this thin cell and short search let it go", "the search could add or remove atoms at the chemical potentials given, as if from a reservoir, and the interface energy includes what that gained; had the two crystals been their only source, with pure elements left over, the same cells would give −0.98 J/m², or less if those elements reacted in turn"]}, "run_times": ["structure search with the learned potential PET-MAD, 2 runs (111 to 112 atoms): 348 to 377 s each on 16 vCPUs (Intel Xeon).", "r²SCAN relaxation in our DFT code, 2 runs (111 to 112 atoms): 67 to 88 s each on 16 vCPUs (AMD EPYC).", "r²SCAN single point in our DFT code (111 atoms): 863 s on 16 vCPUs (AMD EPYC).", "r²SCAN single point in our DFT code (112 atoms): 74 s on 16 vCPUs (Intel Xeon)."]}